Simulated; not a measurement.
{"material": "amorphous Al₀.₈La₀.₂O₁.₅ on GaN", "family": "amorphous insulators on GaN and silicon carbide", "design": {"channel": "GaN", "host": "Al", "guest": "La", "share": 0.2, "nitrogen": 0}, "what": "one periodic stack of amorphous Al₀.₈La₀.₂O₁.₅ and GaN(0001), with two interfaces", "formula": "Al40Ga120La10H18N120O84", "method": "Quenched from the melt with the learned potential PET-MAD, and partly relaxed in r²SCAN with the channel's inner planes held. The barriers use this stack's line-up, HSE06 edges for the channel, and dielectric-dependent PBE0 edges for the vibrating glass. The channel is two mirrored halves, whose backs are capped with hydrogen and face each other across a gap.", "check_against_measurements": {"summary": "Barriers for holes were compared with 18 photoemission values from three groups, mostly of simple oxides on GaN. A change of insulator within one group's values was 0.63 eV off, against 1.03 eV for predicting no change, but among the metal oxides alone it was hardly better than predicting no change. Barriers for electrons failed the same check (1.6 eV off, no better than no change), and oxynitrides, the interface's own dipole and the other properties are unchecked.", "properties": {"barrier for holes": {"bar": "missed, with an error in a change of 0.63 eV, where 0.5 was allowed and predicting no change gives 1.03", "least_change_taken_as_resolved": "0.65 eV"}}, "failed": {"barrier for electrons": "an error in a change of 1.63 eV, against a bar of 0.50 and 1.60 for predicting no change"}}, "known_limit": "Against 12 measured cases on GaN and SiC, ten of this method's conduction edges were within about 0.8 eV, as often high as low. MgO's was about 3 eV too low, and that of an oxide of Al and Ti 1.5 eV too high. So a change in the barrier for electrons between insulators was no better than predicting none.", "caveats": ["By our own rule, a cell is partly crystallised if its cations' strongest Bragg peak is over half a perfect crystal's. Glassy ones have 0.15 to 0.4 of it, and some lie between.", "The hybrid's gaps of these glasses can miss those of real films by about 2 eV either way. Silica's is 9.9 eV against a measured 8.9 (Afanas'ev and Stesmans, 2000), and MgO's barriers on GaN are 2.3 eV for holes and 0.1 for electrons, against a measured 1.2 and 2.8 (Supardan and colleagues, 2019)."], "against_photoemission": "This very pair wasn't compared. In the check's Al₂O₃ on GaN, the insulator's conduction edge over the channel's valence edge is 0.13 eV above the median of 3 series of measurements (whose values span 0.8 eV), and the barrier for holes is within 0.1 eV of the median of 2 series of measurements (whose values span 0.8 eV). This design may miss by another amount.", "quench_ps": 13.8, "partly_crystallised": false, "strongest_bragg_peak_of_the_cations": 0.187, "barriers_ev": {"electrons": 1.879, "holes": 1.691}, "r2scan_gap_at_one_k_point_ev": 2.399, "largest_force_left_ev_angstrom": 0.052, "structure_from_learned_potential": {"lattice_angstrom": [[9.567, 5.524, 0.0], [-9.567, 5.524, 0.0], [0.0, 0.0, 47.265]], "sites_fractional": [["Ga", 0.9958, 0.5025, 0.5931], ["Ga", 0.169, 0.832, 0.5946], ["Ga", 0.0018, 0.9973, 0.5922], ["Ga", 0.1729, 0.3477, 0.5904], ["Ga", 0.3376, 0.6727, 0.5923], ["Ga", 0.3355, 0.1606, 0.5932], ["Ga", 0.4952, 0.4913, 0.5922], ["Ga", 0.6691, 0.8332, 0.5914], ["Ga", 0.5068, 0.003, 0.5956], ["Ga", 0.6651, 0.3296, 0.597], ["Ga", 0.8321, 0.662, 0.593], ["Ga", 0.8457, 0.1731, 0.5936], ["N", 0.1672, 0.6654, 0.5802], ["N", 0.3382, 0.9962, 0.5802], ["N", 0.1684, 0.171, 0.5814], ["N", 0.3419, 0.5092, 0.5775], ["N", 0.5054, 0.8396, 0.5797], ["N", 0.5019, 0.3289, 0.58], ["N", 0.6641, 0.6627, 0.5802], ["N", 0.8366, 0.0021, 0.5798], ["N", 0.6738, 0.1683, 0.5821], ["N", 0.8267, 0.4955, 0.58], ["N", 0.001, 0.8309, 0.5799], ["N", 0.0018, 0.3389, 0.5782], ["Ga", 0.1665, 0.6662, 0.5388], ["Ga", 0.3342, 0.9989, 0.539], ["Ga", 0.1673, 0.1674, 0.5389], ["Ga", 0.335, 0.5018, 0.5374], ["Ga", 0.5005, 0.8348, 0.5385], ["Ga", 0.5011, 0.3327, 0.5388], ["Ga", 0.6661, 0.6656, 0.5386], ["Ga", 0.8339, 0.001, 0.5383], ["Ga", 0.6674, 0.1672, 0.5397], ["Ga", 0.8317, 0.4986, 0.5388], ["Ga", 0.0004, 0.8325, 0.5386], ["Ga", 0.9996, 0.3342, 0.5378], ["N", 0.0, 0.5, 0.5251], ["N", 0.1667, 0.8333, 0.5251], ["N", 0.0, 0.0, 0.5251], ["N", 0.1667, 0.3333, 0.5251], ["N", 0.3333, 0.6667, 0.5251], ["N", 0.3333, 0.1667, 0.5251], ["N", 0.5, 0.5, 0.5251], ["N", 0.6667, 0.8333, 0.5251], ["N", 0.5, 0.0, 0.5251], ["N", 0.6667, 0.3333, 0.5251], ["N", 0.8333, 0.6667, 0.5251], ["N", 0.8333, 0.1667, 0.5251], ["Ga", 0.0, 0.5, 0.4837], ["Ga", 0.1667, 0.8333, 0.4837], ["Ga", 0.0, 0.0, 0.4837], ["Ga", 0.1667, 0.3333, 0.4837], ["Ga", 0.3333, 0.6667, 0.4837], ["Ga", 0.3333, 0.1667, 0.4837], ["Ga", 0.5, 0.5, 0.4837], ["Ga", 0.6667, 0.8333, 0.4837], ["Ga", 0.5, 0.0, 0.4837], ["Ga", 0.6667, 0.3333, 0.4837], ["Ga", 0.8333, 0.6667, 0.4837], ["Ga", 0.8333, 0.1667, 0.4837], ["N", 0.1667, 0.6667, 0.4702], ["N", 0.3333, 1.0, 0.4702], ["N", 0.1667, 0.1667, 0.4702], ["N", 0.3333, 0.5, 0.4702], ["N", 0.5, 0.8333, 0.4702], ["N", 0.5, 0.3333, 0.4702], ["N", 0.6667, 0.6667, 0.4702], ["N", 0.8333, 1.0, 0.4702], ["N", 0.6667, 0.1667, 0.4702], ["N", 0.8333, 0.5, 0.4702], ["N", 0.0, 0.8333, 0.4702], ["N", 1.0, 0.3333, 0.4702], ["Ga", 0.1667, 0.6667, 0.4288], ["Ga", 0.3333, 1.0, 0.4288], ["Ga", 0.1667, 0.1667, 0.4288], ["Ga", 0.3333, 0.5, 0.4288], ["Ga", 0.5, 0.8333, 0.4288], ["Ga", 0.5, 0.3333, 0.4288], ["Ga", 0.6667, 0.6667, 0.4288], ["Ga", 0.8333, 1.0, 0.4288], ["Ga", 0.6667, 0.1667, 0.4288], ["Ga", 0.8333, 0.5, 0.4288], ["Ga", 0.0, 0.8333, 0.4288], ["Ga", 1.0, 0.3333, 0.4288], ["N", 0.0, 0.5, 0.4152], ["N", 0.1667, 0.8333, 0.4152], ["N", 0.0, 0.0, 0.4152], ["N", 0.1667, 0.3333, 0.4152], ["N", 0.3333, 0.6667, 0.4152], ["N", 0.3333, 0.1667, 0.4152], ["N", 0.5, 0.5, 0.4152], ["N", 0.6667, 0.8333, 0.4152], ["N", 0.5, 0.0, 0.4152], ["N", 0.6667, 0.3333, 0.4152], ["N", 0.8333, 0.6667, 0.4152], ["N", 0.8333, 0.1667, 0.4152], ["Ga", 0.0, 0.5, 0.3738], ["Ga", 0.1667, 0.8333, 0.3738], ["Ga", 0.0, 0.0, 0.3738], ["Ga", 0.1667, 0.3333, 0.3738], ["Ga", 0.3333, 0.6667, 0.3738], ["Ga", 0.3333, 0.1667, 0.3738], ["Ga", 0.5, 0.5, 0.3738], ["Ga", 0.6667, 0.8333, 0.3738], ["Ga", 0.5, 0.0, 0.3738], ["Ga", 0.6667, 0.3333, 0.3738], ["Ga", 0.8333, 0.6667, 0.3738], ["Ga", 0.8333, 0.1667, 0.3738], ["N", 0.1667, 0.6667, 0.3603], ["N", 0.3333, 1.0, 0.3603], ["N", 0.1667, 0.1667, 0.3603], ["N", 0.3333, 0.5, 0.3603], ["N", 0.5, 0.8333, 0.3603], ["N", 0.5, 0.3333, 0.3603], ["N", 0.6667, 0.6667, 0.3603], ["N", 0.8333, 1.0, 0.3603], ["N", 0.6667, 0.1667, 0.3603], ["N", 0.8333, 0.5, 0.3603], ["N", 0.0, 0.8333, 0.3603], ["N", 1.0, 0.3333, 0.3603], ["H", 0.3333, 1.0, 0.3387], ["H", 0.1667, 0.1667, 0.3387], ["H", 0.3333, 0.5, 0.3387], ["H", 0.5, 0.8333, 0.3387], ["H", 0.6667, 0.6667, 0.3387], ["H", 0.6667, 0.1667, 0.3387], ["H", 0.8333, 0.5, 0.3387], ["H", 0.0, 0.8333, 0.3387], ["H", 1.0, 0.3333, 0.3387], ["Ga", 0.0078, 0.5006, 0.998], ["Ga", 0.1699, 0.8342, 0.0023], ["Ga", 0.0055, 0.0018, 0.0013], ["Ga", 0.168, 0.332, 0.0026], ["Ga", 0.3368, 0.6707, 0.0003], ["Ga", 0.3373, 0.1693, 0.0015], ["Ga", 0.5069, 0.5061, 0.0011], ["Ga", 0.6726, 0.8356, 0.9977], ["Ga", 0.5065, 0.0025, 0.0014], ["Ga", 0.6698, 0.333, 0.0025], ["Ga", 0.8425, 0.6701, 0.9979], ["Ga", 0.8365, 0.1691, 0.9982], ["N", 0.1687, 0.6668, 0.014], ["N", 0.339, 0.0032, 0.0136], ["N", 0.1712, 0.1665, 0.0151], ["N", 0.3374, 0.5035, 0.0131], ["N", 0.5054, 0.8342, 0.0137], ["N", 0.5024, 0.3366, 0.0145], ["N", 0.6755, 0.6718, 0.0125], ["N", 0.8384, 0.003, 0.0126], ["N", 0.6707, 0.1668, 0.0145], ["N", 0.8397, 0.5021, 0.0125], ["N", 0.0042, 0.8353, 0.0144], ["N", 0.0005, 0.3325, 0.0137], ["Ga", 0.1664, 0.6657, 0.0551], ["Ga", 0.3344, 0.0006, 0.0553], ["Ga", 0.167, 0.1662, 0.0558], ["Ga", 0.3342, 0.5009, 0.0549], ["Ga", 0.5011, 0.8331, 0.0548], ["Ga", 0.5002, 0.3338, 0.0555], ["Ga", 0.6688, 0.6684, 0.0543], ["Ga", 0.8336, 0.0006, 0.0542], ["Ga", 0.6676, 0.1664, 0.0554], ["Ga", 0.8353, 0.5014, 0.0542], ["Ga", 0.9999, 0.8332, 0.0552], ["Ga", 0.9989, 0.333, 0.0548], ["N", 0.0, 0.5, 0.0685], ["N", 0.1667, 0.8333, 0.0685], ["N", 0.0, 0.0, 0.0685], ["N", 0.1667, 0.3333, 0.0685], ["N", 0.3333, 0.6667, 0.0685], ["N", 0.3333, 0.1667, 0.0685], ["N", 0.5, 0.5, 0.0685], ["N", 0.6667, 0.8333, 0.0685], ["N", 0.5, 0.0, 0.0685], ["N", 0.6667, 0.3333, 0.0685], ["N", 0.8333, 0.6667, 0.0685], ["N", 0.8333, 0.1667, 0.0685], ["Ga", 0.0, 0.5, 0.1099], ["Ga", 0.1667, 0.8333, 0.1099], ["Ga", 0.0, 0.0, 0.1099], ["Ga", 0.1667, 0.3333, 0.1099], ["Ga", 0.3333, 0.6667, 0.1099], ["Ga", 0.3333, 0.1667, 0.1099], ["Ga", 0.5, 0.5, 0.1099], ["Ga", 0.6667, 0.8333, 0.1099], ["Ga", 0.5, 0.0, 0.1099], ["Ga", 0.6667, 0.3333, 0.1099], ["Ga", 0.8333, 0.6667, 0.1099], ["Ga", 0.8333, 0.1667, 0.1099], ["N", 0.1667, 0.6667, 0.1234], ["N", 0.3333, 1.0, 0.1234], ["N", 0.1667, 0.1667, 0.1234], ["N", 0.3333, 0.5, 0.1234], ["N", 0.5, 0.8333, 0.1234], ["N", 0.5, 0.3333, 0.1234], ["N", 0.6667, 0.6667, 0.1234], ["N", 0.8333, 1.0, 0.1234], ["N", 0.6667, 0.1667, 0.1234], ["N", 0.8333, 0.5, 0.1234], ["N", 0.0, 0.8333, 0.1234], ["N", 1.0, 0.3333, 0.1234], ["Ga", 0.1667, 0.6667, 0.1648], ["Ga", 0.3333, 1.0, 0.1648], ["Ga", 0.1667, 0.1667, 0.1648], ["Ga", 0.3333, 0.5, 0.1648], ["Ga", 0.5, 0.8333, 0.1648], ["Ga", 0.5, 0.3333, 0.1648], ["Ga", 0.6667, 0.6667, 0.1648], ["Ga", 0.8333, 1.0, 0.1648], ["Ga", 0.6667, 0.1667, 0.1648], ["Ga", 0.8333, 0.5, 0.1648], ["Ga", 0.0, 0.8333, 0.1648], ["Ga", 1.0, 0.3333, 0.1648], ["N", 0.0, 0.5, 0.1784], ["N", 0.1667, 0.8333, 0.1784], ["N", 0.0, 0.0, 0.1784], ["N", 0.1667, 0.3333, 0.1784], ["N", 0.3333, 0.6667, 0.1784], ["N", 0.3333, 0.1667, 0.1784], ["N", 0.5, 0.5, 0.1784], ["N", 0.6667, 0.8333, 0.1784], ["N", 0.5, 0.0, 0.1784], ["N", 0.6667, 0.3333, 0.1784], ["N", 0.8333, 0.6667, 0.1784], ["N", 0.8333, 0.1667, 0.1784], ["Ga", 0.0, 0.5, 0.2198], ["Ga", 0.1667, 0.8333, 0.2198], ["Ga", 0.0, 0.0, 0.2198], ["Ga", 0.1667, 0.3333, 0.2198], ["Ga", 0.3333, 0.6667, 0.2198], ["Ga", 0.3333, 0.1667, 0.2198], ["Ga", 0.5, 0.5, 0.2198], ["Ga", 0.6667, 0.8333, 0.2198], ["Ga", 0.5, 0.0, 0.2198], ["Ga", 0.6667, 0.3333, 0.2198], ["Ga", 0.8333, 0.6667, 0.2198], ["Ga", 0.8333, 0.1667, 0.2198], ["N", 0.1667, 0.6667, 0.2333], ["N", 0.3333, 1.0, 0.2333], ["N", 0.1667, 0.1667, 0.2333], ["N", 0.3333, 0.5, 0.2333], ["N", 0.5, 0.8333, 0.2333], ["N", 0.5, 0.3333, 0.2333], ["N", 0.6667, 0.6667, 0.2333], ["N", 0.8333, 1.0, 0.2333], ["N", 0.6667, 0.1667, 0.2333], ["N", 0.8333, 0.5, 0.2333], ["N", 0.0, 0.8333, 0.2333], ["N", 1.0, 0.3333, 0.2333], ["H", 0.3333, 1.0, 0.2549], ["H", 0.1667, 0.1667, 0.2549], ["H", 0.3333, 0.5, 0.2549], ["H", 0.5, 0.8333, 0.2549], ["H", 0.6667, 0.6667, 0.2549], ["H", 0.6667, 0.1667, 0.2549], ["H", 0.8333, 0.5, 0.2549], ["H", 0.0, 0.8333, 0.2549], ["H", 1.0, 0.3333, 0.2549], ["La", 0.928, 0.3727, 0.849], ["Al", 0.7839, 0.9268, 0.696], ["O", 0.1007, 0.2816, 0.859], ["La", 0.1836, 0.8735, 0.6747], ["O", 0.0481, 0.308, 0.8054], ["O", 0.683, 0.8356, 0.6315], ["Al", 0.9512, 0.1468, 0.785], ["Al", 0.6013, 0.4253, 0.7404], ["O", 0.4581, 0.937, 0.8604], ["O", 0.6437, 0.3147, 0.9641], ["O", 0.625, 0.5634, 0.818], ["O", 0.2046, 0.079, 0.7155], ["O", 0.1639, 0.2313, 0.657], ["La", 0.6041, 0.0755, 0.8181], ["Al", 0.1015, 0.1643, 0.8829], ["O", 0.0231, 0.48, 0.9597], ["Al", 0.0337, 0.3885, 0.6437], ["La", 0.2255, 0.4827, 0.9312], ["O", 0.0036, 0.6338, 0.9039], ["O", 0.6945, 0.8279, 0.8623], ["O", 0.568, 0.0001, 0.7316], ["Al", 0.8028, 0.1093, 0.8877], ["Al", 0.6894, 0.8848, 0.7586], ["O", 0.3358, 0.1374, 0.6313], ["O", 0.1863, 0.8475, 0.9624], ["O", 0.7619, 0.0228, 0.7864], ["O", 0.7407, 0.4793, 0.7645], ["O", 0.8877, 0.6976, 0.9602], ["O", 0.7977, 0.1574, 0.9597], ["O", 0.7342, 0.7695, 0.7767], ["O", 0.2952, 0.5267, 0.8308], ["O", 0.7718, 0.1355, 0.8525], ["O", 0.1885, 0.4465, 0.6243], ["O", 0.9681, 0.9658, 0.6319], ["Al", 0.1018, 0.9047, 0.877], ["O", 0.1732, 0.6976, 0.8136], ["Al", 0.9894, 0.1137, 0.6504], ["O", 0.8304, 0.8104, 0.6809], ["O", 0.3196, 0.2921, 0.8216], ["O", 0.507, 0.2601, 0.8452], ["Al", 0.5697, 0.3447, 0.8826], ["O", 0.8961, 0.688, 0.8001], ["Al", 0.8186, 0.8064, 0.6448], ["O", 0.009, 0.0281, 0.7931], ["La", 0.1247, 0.2793, 0.7085], ["O", 0.6726, 0.8528, 0.9591], ["O", 0.1139, 0.4504, 0.6763], ["La", 0.8332, 0.3828, 0.9322], ["Al", 0.3817, 0.1697, 0.706], ["O", 0.3235, 0.6866, 0.9614], ["O", 0.4069, 0.3103, 0.6827], ["O", 0.2842, 0.5469, 0.7749], ["O", 0.6391, 0.3021, 0.636], ["O", 0.5783, 0.4188, 0.918], ["Al", 0.4888, 0.0076, 0.8945], ["O", 0.7712, 0.3085, 0.8099], ["O", 0.1064, 0.7929, 0.7596], ["Al", 0.8157, 0.3791, 0.7756], ["Al", 0.8155, 0.8473, 0.8876], ["Al", 0.4998, 0.4143, 0.834], ["O", 0.6478, 0.0107, 0.9093], ["O", 0.4342, 0.812, 0.8149], ["Al", 0.3239, 0.1436, 0.8367], ["O", 0.5242, 0.4974, 0.9619], ["O", 0.7612, 0.4558, 0.877], ["Al", 0.8561, 0.629, 0.8886], ["Al", 0.1449, 0.5888, 0.7011], ["O", 0.1891, 0.2338, 0.914], ["Al", 0.0991, 0.4269, 0.7647], ["Al", 0.1933, 0.3446, 0.8276], ["Al", 0.4791, 0.8397, 0.7142], ["O", 0.7553, 0.694, 0.9086], ["O", 0.8111, 0.6558, 0.632], ["Al", 0.3347, 0.8423, 0.9497], ["O", 0.5198, 0.2442, 0.7314], ["Al", 0.4246, 0.5674, 0.7523], ["O", 0.5385, 0.5092, 0.7639], ["Al", 0.7075, 0.5981, 0.7848], ["Al", 0.5092, 0.3325, 0.9501], ["Al", 0.1825, 0.7187, 0.8936], ["Al", 0.0431, 0.6776, 0.7877], ["Al", 0.4784, 0.4851, 0.6959], ["O", 0.4623, 0.6115, 0.9152], ["O", 0.124, 0.4826, 0.7295], ["O", 0.4441, 0.5884, 0.6747], ["O", 0.9484, 0.4727, 0.6314], ["La", 0.4574, 0.6582, 0.8683], ["O", 0.0785, 0.9117, 0.9127], ["O", 0.2247, 0.5915, 0.8877], ["O", 0.9134, 0.0905, 0.6833], ["O", 0.3609, 0.4481, 0.7242], ["La", 0.0292, 0.9292, 0.7503], ["O", 0.3968, 0.7065, 0.6312], ["Al", 0.3008, 0.6458, 0.8057], ["O", 0.9029, 0.285, 0.8978], ["O", 0.9164, 0.0334, 0.8904], ["La", 0.806, 0.4971, 0.6702], ["O", 0.3074, 0.754, 0.7001], ["O", 0.33, 0.0103, 0.819], ["O", 0.6925, 0.2382, 0.6874], ["O", 0.9981, 0.5005, 0.7785], ["O", 0.4994, 0.98, 0.9612], ["O", 0.5435, 0.0023, 0.6364], ["O", 0.0493, 0.0057, 0.9624], ["O", 0.167, 0.816, 0.6323], ["Al", 0.6617, 0.9961, 0.9474], ["La", 0.8324, 0.849, 0.8207], ["Al", 0.5681, 0.1518, 0.659], ["O", 0.3347, 0.8594, 0.9127], ["Al", 0.6472, 0.1786, 0.7237], ["O", 0.9215, 0.7915, 0.8671], ["O", 0.641, 0.511, 0.7074], ["O", 0.1847, 0.818, 0.864], ["O", 0.9263, 0.2088, 0.6312], ["O", 0.1643, 0.3044, 0.9647], ["Al", 0.3472, 0.5381, 0.6444], ["Al", 0.5461, 0.8474, 0.6489], ["Al", 0.5932, 0.5849, 0.9279], ["O", 0.5274, 0.179, 0.8982], ["O", 0.8153, 0.9387, 0.732], ["O", 0.3431, 0.195, 0.9607], ["O", 0.4952, 0.4578, 0.8692], ["O", 0.42, 0.4358, 0.6293], ["O", 0.7784, 0.2663, 0.748], ["O", 0.5186, 0.7496, 0.7426], ["Al", 0.3345, 0.2726, 0.6484], ["O", 0.0229, 0.6392, 0.6905], ["O", 0.4178, 0.0688, 0.6821], ["Al", 0.1772, 0.1697, 0.948], ["Al", 0.0355, 0.8477, 0.9472], ["Al", 0.3084, 0.8559, 0.8346], ["O", 0.0396, 0.2453, 0.7548], ["O", 0.6038, 0.8776, 0.6849], ["O", 0.1775, 0.0745, 0.8623]]}, "structure_after_r2scan": {"lattice_angstrom": [[9.567, 5.524, 0.0], [-9.567, 5.524, 0.0], [0.0, 0.0, 47.265]], "sites_fractional": [["Ga", 0.9934, 0.5005, 0.5933], ["Ga", 0.1661, 0.8311, 0.5937], ["Ga", 0.9981, 0.9962, 0.5925], ["Ga", 0.1695, 0.3455, 0.5886], ["Ga", 0.3324, 0.669, 0.5922], ["Ga", 0.3313, 0.1593, 0.5934], ["Ga", 0.4898, 0.4914, 0.5932], ["Ga", 0.664, 0.8316, 0.5922], ["Ga", 0.5036, 0.9979, 0.5973], ["Ga", 0.6609, 0.327, 0.5967], ["Ga", 0.8289, 0.6616, 0.5935], ["Ga", 0.8413, 0.1712, 0.5935], ["N", 0.1631, 0.6637, 0.5798], ["N", 0.3373, 0.9962, 0.5806], ["N", 0.1643, 0.1686, 0.5809], ["N", 0.3399, 0.5083, 0.5768], ["N", 0.5016, 0.8371, 0.5798], ["N", 0.498, 0.3293, 0.5805], ["N", 0.6608, 0.6617, 0.5807], ["N", 0.8325, 0.0001, 0.5801], ["N", 0.6688, 0.1648, 0.5822], ["N", 0.8243, 0.495, 0.5804], ["N", 0.9972, 0.8303, 0.5799], ["N", 0.9962, 0.336, 0.5777], ["Ga", 0.166, 0.6659, 0.5387], ["Ga", 0.3348, 0.9991, 0.5393], ["Ga", 0.1666, 0.1666, 0.5387], ["Ga", 0.3355, 0.5022, 0.537], ["Ga", 0.5003, 0.8349, 0.5387], ["Ga", 0.5006, 0.3332, 0.5392], ["Ga", 0.6655, 0.6654, 0.539], ["Ga", 0.8332, 0.0006, 0.5386], ["Ga", 0.6664, 0.1663, 0.54], ["Ga", 0.8315, 0.4987, 0.5391], ["Ga", 0.9997, 0.8324, 0.5387], ["Ga", 0.9985, 0.3338, 0.5376], ["N", 0.0, 0.5, 0.5251], ["N", 0.1667, 0.8333, 0.5251], ["N", 0.0, 0.0, 0.5251], ["N", 0.1667, 0.3333, 0.5251], ["N", 0.3333, 0.6667, 0.5251], ["N", 0.3333, 0.1667, 0.5251], ["N", 0.5, 0.5, 0.5251], ["N", 0.6667, 0.8333, 0.5251], ["N", 0.5, 0.0, 0.5251], ["N", 0.6667, 0.3333, 0.5251], ["N", 0.8333, 0.6667, 0.5251], ["N", 0.8333, 0.1667, 0.5251], ["Ga", 0.0, 0.5, 0.4837], ["Ga", 0.1667, 0.8333, 0.4837], ["Ga", 0.0, 0.0, 0.4837], ["Ga", 0.1667, 0.3333, 0.4837], ["Ga", 0.3333, 0.6667, 0.4837], ["Ga", 0.3333, 0.1667, 0.4837], ["Ga", 0.5, 0.5, 0.4837], ["Ga", 0.6667, 0.8333, 0.4837], ["Ga", 0.5, 0.0, 0.4837], ["Ga", 0.6667, 0.3333, 0.4837], ["Ga", 0.8333, 0.6667, 0.4837], ["Ga", 0.8333, 0.1667, 0.4837], ["N", 0.1667, 0.6667, 0.4702], ["N", 0.3333, 1.0, 0.4702], ["N", 0.1667, 0.1667, 0.4702], ["N", 0.3333, 0.5, 0.4702], ["N", 0.5, 0.8333, 0.4702], ["N", 0.5, 0.3333, 0.4702], ["N", 0.6667, 0.6667, 0.4702], ["N", 0.8333, 1.0, 0.4702], ["N", 0.6667, 0.1667, 0.4702], ["N", 0.8333, 0.5, 0.4702], ["N", 0.0, 0.8333, 0.4702], ["N", 1.0, 0.3333, 0.4702], ["Ga", 0.1667, 0.6667, 0.4288], ["Ga", 0.3333, 1.0, 0.4288], ["Ga", 0.1667, 0.1667, 0.4288], ["Ga", 0.3333, 0.5, 0.4288], ["Ga", 0.5, 0.8333, 0.4288], ["Ga", 0.5, 0.3333, 0.4288], ["Ga", 0.6667, 0.6667, 0.4288], ["Ga", 0.8333, 1.0, 0.4288], ["Ga", 0.6667, 0.1667, 0.4288], ["Ga", 0.8333, 0.5, 0.4288], ["Ga", 0.0, 0.8333, 0.4288], ["Ga", 1.0, 0.3333, 0.4288], ["N", 0.0, 0.5, 0.4152], ["N", 0.1667, 0.8333, 0.4152], ["N", 0.0, 0.0, 0.4152], ["N", 0.1667, 0.3333, 0.4152], ["N", 0.3333, 0.6667, 0.4152], ["N", 0.3333, 0.1667, 0.4152], ["N", 0.5, 0.5, 0.4152], ["N", 0.6667, 0.8333, 0.4152], ["N", 0.5, 0.0, 0.4152], ["N", 0.6667, 0.3333, 0.4152], ["N", 0.8333, 0.6667, 0.4152], ["N", 0.8333, 0.1667, 0.4152], ["Ga", 0.0, 0.5, 0.3738], ["Ga", 0.1667, 0.8333, 0.3738], ["Ga", 0.0, 0.0, 0.3738], ["Ga", 0.1667, 0.3333, 0.3738], ["Ga", 0.3333, 0.6667, 0.3738], ["Ga", 0.3333, 0.1667, 0.3738], ["Ga", 0.5, 0.5, 0.3738], ["Ga", 0.6667, 0.8333, 0.3738], ["Ga", 0.5, 0.0, 0.3738], ["Ga", 0.6667, 0.3333, 0.3738], ["Ga", 0.8333, 0.6667, 0.3738], ["Ga", 0.8333, 0.1667, 0.3738], ["N", 0.1667, 0.6667, 0.3603], ["N", 0.3333, 1.0, 0.3603], ["N", 0.1667, 0.1667, 0.3603], ["N", 0.3333, 0.5, 0.3603], ["N", 0.5, 0.8333, 0.3603], ["N", 0.5, 0.3333, 0.3603], ["N", 0.6667, 0.6667, 0.3603], ["N", 0.8333, 1.0, 0.3603], ["N", 0.6667, 0.1667, 0.3603], ["N", 0.8333, 0.5, 0.3603], ["N", 0.0, 0.8333, 0.3603], ["N", 1.0, 0.3333, 0.3603], ["H", 0.3333, 1.0, 0.3387], ["H", 0.1667, 0.1667, 0.3387], ["H", 0.3333, 0.5, 0.3387], ["H", 0.5, 0.8333, 0.3387], ["H", 0.6667, 0.6667, 0.3387], ["H", 0.6667, 0.1667, 0.3387], ["H", 0.8333, 0.5, 0.3387], ["H", 0.0, 0.8333, 0.3387], ["H", 1.0, 0.3333, 0.3387], ["Ga", 0.0046, 0.4991, 0.9977], ["Ga", 0.1665, 0.8326, 0.0025], ["Ga", 0.0025, 0.0004, 0.0015], ["Ga", 0.1653, 0.3309, 0.0025], ["Ga", 0.3338, 0.6689, 0.0001], ["Ga", 0.3341, 0.1679, 0.0016], ["Ga", 0.504, 0.5049, 0.0008], ["Ga", 0.6692, 0.8346, 0.9977], ["Ga", 0.5026, 0.0007, 0.0013], ["Ga", 0.6666, 0.3316, 0.0024], ["Ga", 0.8391, 0.6688, 0.9981], ["Ga", 0.833, 0.1675, 0.998], ["N", 0.1658, 0.6652, 0.014], ["N", 0.336, 0.0019, 0.0138], ["N", 0.1687, 0.1655, 0.0152], ["N", 0.335, 0.5024, 0.0131], ["N", 0.5021, 0.8329, 0.0138], ["N", 0.4997, 0.3355, 0.0145], ["N", 0.6723, 0.6705, 0.0125], ["N", 0.8357, 0.002, 0.0126], ["N", 0.6674, 0.1653, 0.0144], ["N", 0.8369, 0.5006, 0.0124], ["N", 0.0015, 0.8341, 0.0146], ["N", 0.9977, 0.3312, 0.0136], ["Ga", 0.166, 0.6654, 0.055], ["Ga", 0.3341, 0.0005, 0.0553], ["Ga", 0.1667, 0.1662, 0.0558], ["Ga", 0.3339, 0.5009, 0.0548], ["Ga", 0.5007, 0.8329, 0.0547], ["Ga", 0.4999, 0.3338, 0.0554], ["Ga", 0.6684, 0.6683, 0.0542], ["Ga", 0.8331, 0.0005, 0.0542], ["Ga", 0.6673, 0.1662, 0.0552], ["Ga", 0.835, 0.5012, 0.0541], ["Ga", 0.9995, 0.8331, 0.0553], ["Ga", 0.9984, 0.3328, 0.0546], ["N", 0.0, 0.5, 0.0685], ["N", 0.1667, 0.8333, 0.0685], ["N", 0.0, 0.0, 0.0685], ["N", 0.1667, 0.3333, 0.0685], ["N", 0.3333, 0.6667, 0.0685], ["N", 0.3333, 0.1667, 0.0685], ["N", 0.5, 0.5, 0.0685], ["N", 0.6667, 0.8333, 0.0685], ["N", 0.5, 0.0, 0.0685], ["N", 0.6667, 0.3333, 0.0685], ["N", 0.8333, 0.6667, 0.0685], ["N", 0.8333, 0.1667, 0.0685], ["Ga", 0.0, 0.5, 0.1099], ["Ga", 0.1667, 0.8333, 0.1099], ["Ga", 0.0, 0.0, 0.1099], ["Ga", 0.1667, 0.3333, 0.1099], ["Ga", 0.3333, 0.6667, 0.1099], ["Ga", 0.3333, 0.1667, 0.1099], ["Ga", 0.5, 0.5, 0.1099], ["Ga", 0.6667, 0.8333, 0.1099], ["Ga", 0.5, 0.0, 0.1099], ["Ga", 0.6667, 0.3333, 0.1099], ["Ga", 0.8333, 0.6667, 0.1099], ["Ga", 0.8333, 0.1667, 0.1099], ["N", 0.1667, 0.6667, 0.1234], ["N", 0.3333, 1.0, 0.1234], ["N", 0.1667, 0.1667, 0.1234], ["N", 0.3333, 0.5, 0.1234], ["N", 0.5, 0.8333, 0.1234], ["N", 0.5, 0.3333, 0.1234], ["N", 0.6667, 0.6667, 0.1234], ["N", 0.8333, 1.0, 0.1234], ["N", 0.6667, 0.1667, 0.1234], ["N", 0.8333, 0.5, 0.1234], ["N", 0.0, 0.8333, 0.1234], ["N", 1.0, 0.3333, 0.1234], ["Ga", 0.1667, 0.6667, 0.1648], ["Ga", 0.3333, 1.0, 0.1648], ["Ga", 0.1667, 0.1667, 0.1648], ["Ga", 0.3333, 0.5, 0.1648], ["Ga", 0.5, 0.8333, 0.1648], ["Ga", 0.5, 0.3333, 0.1648], ["Ga", 0.6667, 0.6667, 0.1648], ["Ga", 0.8333, 1.0, 0.1648], ["Ga", 0.6667, 0.1667, 0.1648], ["Ga", 0.8333, 0.5, 0.1648], ["Ga", 0.0, 0.8333, 0.1648], ["Ga", 1.0, 0.3333, 0.1648], ["N", 0.0, 0.5, 0.1784], ["N", 0.1667, 0.8333, 0.1784], ["N", 0.0, 0.0, 0.1784], ["N", 0.1667, 0.3333, 0.1784], ["N", 0.3333, 0.6667, 0.1784], ["N", 0.3333, 0.1667, 0.1784], ["N", 0.5, 0.5, 0.1784], ["N", 0.6667, 0.8333, 0.1784], ["N", 0.5, 0.0, 0.1784], ["N", 0.6667, 0.3333, 0.1784], ["N", 0.8333, 0.6667, 0.1784], ["N", 0.8333, 0.1667, 0.1784], ["Ga", 0.0, 0.5, 0.2198], ["Ga", 0.1667, 0.8333, 0.2198], ["Ga", 0.0, 0.0, 0.2198], ["Ga", 0.1667, 0.3333, 0.2198], ["Ga", 0.3333, 0.6667, 0.2198], ["Ga", 0.3333, 0.1667, 0.2198], ["Ga", 0.5, 0.5, 0.2198], ["Ga", 0.6667, 0.8333, 0.2198], ["Ga", 0.5, 0.0, 0.2198], ["Ga", 0.6667, 0.3333, 0.2198], ["Ga", 0.8333, 0.6667, 0.2198], ["Ga", 0.8333, 0.1667, 0.2198], ["N", 0.1667, 0.6667, 0.2333], ["N", 0.3333, 1.0, 0.2333], ["N", 0.1667, 0.1667, 0.2333], ["N", 0.3333, 0.5, 0.2333], ["N", 0.5, 0.8333, 0.2333], ["N", 0.5, 0.3333, 0.2333], ["N", 0.6667, 0.6667, 0.2333], ["N", 0.8333, 1.0, 0.2333], ["N", 0.6667, 0.1667, 0.2333], ["N", 0.8333, 0.5, 0.2333], ["N", 0.0, 0.8333, 0.2333], ["N", 1.0, 0.3333, 0.2333], ["H", 0.3333, 1.0, 0.2549], ["H", 0.1667, 0.1667, 0.2549], ["H", 0.3333, 0.5, 0.2549], ["H", 0.5, 0.8333, 0.2549], ["H", 0.6667, 0.6667, 0.2549], ["H", 0.6667, 0.1667, 0.2549], ["H", 0.8333, 0.5, 0.2549], ["H", 0.0, 0.8333, 0.2549], ["H", 1.0, 0.3333, 0.2549], ["La", 0.912, 0.3636, 0.8485], ["Al", 0.7814, 0.9362, 0.6973], ["O", 0.0898, 0.2764, 0.8604], ["La", 0.1824, 0.8834, 0.6725], ["O", 0.0196, 0.2904, 0.8085], ["O", 0.6738, 0.8308, 0.6323], ["Al", 0.9392, 0.1497, 0.7841], ["Al", 0.5947, 0.439, 0.7393], ["O", 0.4422, 0.9271, 0.8605], ["O", 0.6374, 0.3124, 0.9641], ["O", 0.5981, 0.5503, 0.8181], ["O", 0.2031, 0.0962, 0.715], ["O", 0.1531, 0.2349, 0.6567], ["La", 0.5859, 0.0679, 0.8185], ["Al", 0.0872, 0.1554, 0.8834], ["O", 0.0148, 0.4766, 0.9594], ["Al", 0.0369, 0.3887, 0.6426], ["La", 0.2139, 0.4757, 0.93], ["O", 0.988, 0.623, 0.9033], ["O", 0.6816, 0.8198, 0.8616], ["O", 0.5385, 0.0136, 0.7308], ["Al", 0.7881, 0.101, 0.8876], ["Al", 0.6861, 0.8828, 0.7605], ["O", 0.3197, 0.1381, 0.6314], ["O", 0.1794, 0.8436, 0.9627], ["O", 0.7505, 0.0226, 0.7866], ["O", 0.7244, 0.479, 0.765], ["O", 0.8811, 0.6964, 0.9605], ["O", 0.7899, 0.1539, 0.9597], ["O", 0.7231, 0.7659, 0.7785], ["O", 0.2766, 0.5142, 0.8287], ["O", 0.7539, 0.1269, 0.8527], ["O", 0.181, 0.446, 0.6209], ["O", 0.9604, 0.9659, 0.6322], ["Al", 0.0878, 0.8959, 0.8774], ["O", 0.1534, 0.6883, 0.8139], ["Al", 0.9793, 0.1121, 0.651], ["O", 0.8302, 0.8229, 0.6816], ["O", 0.2977, 0.2773, 0.8214], ["O", 0.4875, 0.2476, 0.8449], ["Al", 0.552, 0.334, 0.8822], ["O", 0.8767, 0.6772, 0.8026], ["Al", 0.8117, 0.8067, 0.6457], ["O", 0.999, 0.0301, 0.7912], ["La", 0.1282, 0.2829, 0.7082], ["O", 0.6661, 0.8515, 0.9593], ["O", 0.162, 0.4806, 0.671], ["La", 0.8243, 0.3789, 0.9317], ["Al", 0.3796, 0.1847, 0.7045], ["O", 0.3154, 0.6809, 0.9613], ["O", 0.3966, 0.3279, 0.6826], ["O", 0.2653, 0.5528, 0.7717], ["O", 0.6332, 0.2981, 0.6354], ["O", 0.5642, 0.4106, 0.9176], ["Al", 0.4736, 0.9985, 0.8944], ["O", 0.7519, 0.3029, 0.8095], ["O", 0.0862, 0.7881, 0.7607], ["Al", 0.7982, 0.3762, 0.7756], ["Al", 0.7994, 0.8383, 0.8875], ["Al", 0.4771, 0.3999, 0.8338], ["O", 0.6342, 0.0041, 0.9093], ["O", 0.4143, 0.8001, 0.8151], ["Al", 0.3044, 0.1313, 0.8366], ["O", 0.5182, 0.4936, 0.9617], ["O", 0.744, 0.4466, 0.8766], ["Al", 0.8405, 0.6196, 0.8882], ["Al", 0.1531, 0.5995, 0.6973], ["O", 0.1783, 0.2257, 0.9141], ["Al", 0.0834, 0.438, 0.7597], ["Al", 0.1727, 0.3317, 0.8278], ["Al", 0.4765, 0.8548, 0.7152], ["O", 0.741, 0.6853, 0.9084], ["O", 0.8067, 0.657, 0.6327], ["Al", 0.3261, 0.8365, 0.9497], ["O", 0.515, 0.2597, 0.7299], ["Al", 0.4159, 0.5807, 0.7513], ["O", 0.5239, 0.5152, 0.7624], ["Al", 0.6895, 0.5931, 0.7863], ["Al", 0.5017, 0.3279, 0.95], ["Al", 0.1685, 0.7108, 0.8936], ["Al", 0.0235, 0.6723, 0.7888], ["Al", 0.482, 0.511, 0.6936], ["O", 0.4494, 0.6045, 0.9143], ["O", 0.0994, 0.4783, 0.7241], ["O", 0.467, 0.6242, 0.6703], ["O", 0.9467, 0.4706, 0.6321], ["La", 0.4434, 0.648, 0.8666], ["O", 0.0705, 0.9048, 0.913], ["O", 0.2121, 0.5853, 0.8871], ["O", 0.9117, 0.0999, 0.6845], ["O", 0.3587, 0.482, 0.7203], ["La", 0.0294, 0.9372, 0.7493], ["O", 0.3791, 0.7052, 0.6308], ["Al", 0.2795, 0.6363, 0.8049], ["O", 0.8884, 0.2762, 0.8979], ["O", 0.9013, 0.0246, 0.8905], ["La", 0.8012, 0.4944, 0.6692], ["O", 0.3104, 0.7629, 0.6988], ["O", 0.3107, 0.9983, 0.8191], ["O", 0.6886, 0.2424, 0.6869], ["O", 0.9818, 0.4982, 0.7773], ["O", 0.4906, 0.975, 0.9613], ["O", 0.5355, 0.9936, 0.6379], ["O", 0.0441, 0.0032, 0.9627], ["O", 0.1576, 0.8159, 0.6312], ["Al", 0.6531, 0.9931, 0.9473], ["La", 0.832, 0.8534, 0.8211], ["Al", 0.5663, 0.1489, 0.6588], ["O", 0.3214, 0.8512, 0.9128], ["Al", 0.6376, 0.1884, 0.7231], ["O", 0.908, 0.7842, 0.8675], ["O", 0.6379, 0.5254, 0.7063], ["O", 0.1692, 0.8088, 0.8641], ["O", 0.9196, 0.2086, 0.6315], ["O", 0.1608, 0.303, 0.9646], ["Al", 0.3232, 0.5384, 0.6461], ["Al", 0.5303, 0.8205, 0.6524], ["Al", 0.5788, 0.5763, 0.9271], ["O", 0.5096, 0.169, 0.8981], ["O", 0.8098, 0.943, 0.7335], ["O", 0.3368, 0.1916, 0.961], ["O", 0.4731, 0.4427, 0.8691], ["O", 0.4073, 0.44, 0.6301], ["O", 0.7697, 0.2702, 0.7473], ["O", 0.5151, 0.7656, 0.744], ["Al", 0.3247, 0.277, 0.6481], ["O", 0.0261, 0.6407, 0.6865], ["O", 0.412, 0.0836, 0.6805], ["Al", 0.1713, 0.1664, 0.9482], ["Al", 0.0289, 0.8447, 0.9475], ["Al", 0.2921, 0.8454, 0.8348], ["O", 0.0356, 0.2575, 0.755], ["O", 0.6044, 0.8891, 0.6871], ["O", 0.1591, 0.064, 0.8623]]}, "definitions": "The barrier for holes is the channel's valence edge less the insulator's, and that for electrons is the insulator's conduction edge less the channel's. By our own rule, the glass's valence edge passes over one filled level for every 20 anions, which in oxides usually puts it 0.2 to 0.7 eV under the highest, and with nitrogen can put it further. Its conduction edge passes over up to as many empty levels that are spread over fewer than ten atoms.", "run_times": ["r²SCAN and HSE06 on the channel's crystal (4 atoms): 11 s on 16 vCPUs (Intel Xeon).", "melt, quench and vibrations of the glass with PET-MAD, 6 runs (115 atoms): 1,783 to 2,730 s each on 4 vCPUs (AMD EPYC).", "r²SCAN relaxation of the glass in the DFT code, 6 runs (115 atoms): 101 to 402 s each on 16 vCPUs (AMD EPYC, Intel Xeon).", "levels of the glass in the DFT code, once with HSE06 and twice with dielectric-dependent PBE0, 6 runs (115 atoms): 206 to 384 s each on 16 vCPUs (AMD EPYC, Intel Xeon).", "melt and quench of the insulator on the channel with PET-MAD, 10 runs (302 atoms): 1,534 to 2,166 s each on 16 vCPUs (AMD EPYC, Intel Xeon).", "r²SCAN relaxation of the stack in the DFT code, 10 runs (392 atoms): 335 to 728 s each on 16 vCPUs (AMD EPYC, Intel Xeon)."]}